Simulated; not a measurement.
{"formula": "Al2GeO5", "space_group": "P-1", "property": "surface energy and band edges", "of": {"face": "(0 1 0)", "termination": "Al2O4, with AlGe2O4 at 1.23 Å beneath it as cut"}, "method": {"name": "r²SCAN on a slab, with HSE06 for the band edges that are marked so", "program": "dft", "known_error": "In our tests on ten faces, ionisation energies were on average 0.4 eV off in HSE06 and 0.8 in r²SCAN, and up to 1.1 and 1.7 too low (MgO), and seven faces' affinities 0.3 and 0.4 eV off on average, and up to 0.9 and 1.2; the surface energy is untested."}, "notes": ["The band edges are the crystal's own, and leave out the face's states in the gap.", "The cut breaks 17.7 Al–O (1.92 to 1.99 Å) bonds per nm², for the two new faces together.", "The slab is bare and stoichiometric. A learned potential (PET-OMat) chose its cut and starting positions, from which r²SCAN relaxed it, with its middle held. A reconstruction may have been missed.", "The remaining notes are on the crystal's structure and ground state.", "The gap in r²SCAN is typically 20 to 30% too narrow, by our tests."], "values": {"surface_energy_J_per_m2": 1.32, "ionisation_energy_eV": 7.4, "electron_affinity_eV": 2.54, "ionisation_energy_hse06_eV": 8.23, "electron_affinity_hse06_eV": 2.19, "gap_at_face_eV": 4.7, "empty_surface_states_below_conduction_bottom_eV": 0.16, "tensile_surface_stress_averaged_over_directions_N_per_m": -2.4, "outer_atoms_move_out_from_slab_middle_A": {"O": 0.0, "Al": -0.35}}, "structure": {"cell": {"a": 5.641, "b": 7.262, "c": 8.03, "alpha": 73.91, "beta": 89.86, "gamma": 78.86}, "sites": [["Al", "2i", 0.0446, 0.3177, 0.2971], ["Al", "2i", 0.1409, 0.9025, 0.3898], ["Al", "2i", 0.3392, 0.1078, 0.0885], ["Al", "2i", 0.4484, 0.7083, 0.6974], ["Ge", "2i", 0.2059, 0.7015, 0.066], ["Ge", "2i", 0.309, 0.2944, 0.6679], ["O", "2i", 0.048, 0.2918, 0.0597], ["O", "2i", 0.0583, 0.2833, 0.5475], ["O", "2i", 0.1367, 0.8826, 0.631], ["O", "2i", 0.1639, 0.8989, 0.159], ["O", "2i", 0.2519, 0.5117, 0.7326], ["O", "2i", 0.258, 0.4882, 0.2438], ["O", "2i", 0.3215, 0.1185, 0.3183], ["O", "2i", 0.3732, 0.1029, 0.8625], ["O", "2i", 0.4425, 0.7256, 0.4607], ["O", "2i", 0.4465, 0.7171, 0.9284]], "relaxed_in": "r²SCAN", "starting_structure": "a guess, made by putting other elements into another crystal's structure, and relaxing or resizing it with learned potentials", "slab": {"atoms": 96, "thickness_A": 20.5, "surface_cell": {"a": 5.64, "b": 8.03, "gamma": 90.1}}}, "ground_state": {"method": "r²SCAN", "program": "dft", "energy_above_hull_meV_per_atom": 0, "magnetic_order": "none"}, "run_times": {"this_property": ["The learned potential PET-OMat, first guess at the structure, which DFT may not use (32 atoms): 9 s on 4 vCPUs (AMD EPYC).", "The learned potential PET-OMat, screening and relaxations of candidate slabs, 3 runs (at most 128 atoms): from 2.5 min (1 face) to 14 min (14 faces) on 16 vCPUs (Intel Xeon), summing to 22 min.", "r²SCAN relaxation in a fixed cell, 6 runs (cell with vacuum): from 10 s (64 atoms, 6 k-points, 5 steps) to 42 s (96 atoms, 6 k-points, 6 steps) on 16 vCPUs, summing to 2.9 min.", "r²SCAN single point, 12 runs: from 5 s (64 atoms, 4 k-points, cell with vacuum) to 43 s (96 atoms, 12 k-points, cell with vacuum) on 16 vCPUs, summing to 3.3 min.", "r²SCAN single point with band energies, 3 runs (96 atoms, cell with vacuum): from 50 s (9 k-points, bands at 20 k-points) to 76 s (12 k-points, bands at 29 k-points) on 16 vCPUs (Intel Xeon), summing to 3.1 min.", "r²SCAN single point with band energies, 2 runs (32 atoms, bands at 1 k-point): 13 s (18 k-points) and 17 s (24 k-points) on 4 vCPUs (Intel Xeon).", "HSE06 single point with band energies (32 atoms, 18 k-points, bands at 1 k-point): 19 s on 16 vCPUs (AMD EPYC).", "HSE06 single point, 3 runs (64 atoms, cell with vacuum): from 29 s (4 k-points) to 58 s (6 k-points) on 16 vCPUs, summing to 2.1 min.", "Together these used 8.9 vCPU-hours.", "These runs were for 3 cuts of its faces together."]}}